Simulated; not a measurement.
{"formula": "Mn3Fe2SiC", "space_group": "Cmcm", "property": "electric field gradients and quadrupole couplings", "method": {"name": "r²SCAN", "program": "dft", "known_error": "In our tests on 74 crystals, none a known magnet or with a U, 83 quadrupole couplings lay typically 10% from the measured ones, but small ones can be far off, and in four salts with nearly degenerate d orbitals Fe's Mössbauer splittings were mostly 1.6 to 3 times too large."}, "notes": ["The gradients are for atoms at rest. Vzz is the tensor's principal value of largest size. A coupling is the size of eQVzz/h, for the isotope's tabulated quadrupole moment Q (Stone, IAEA, INDC(NDS)-0833, 2021). A site's number counts its element's sites in the structure's order.", "The gradients are those of the magnetic state, whose order, uneven filling of the orbitals or slight distortion can give a site a gradient or an asymmetry that the structure's symmetry forbids. Where it makes a site's atoms differ, the largest is given. An NQR line leaves out the hyperfine field of that order, which would split it.", "The remaining notes are on the crystal's structure and ground state.", "r²SCAN puts the magnetic metals Cr, Fe and Co too low in energy beside many of their compounds, so one that has been made can seem unstable, most of all where that element is among its competing phases.", "r²SCAN can give a metal moments that are too large, or that the real one lacks, and can choose the wrong order.", "r²SCAN's large moments on Mn made several metals' volumes over 5% too large in our tests."], "caution": "Some of these results are doubtful; see the notes after them.", "structure": {"cell": {"a": 10.133, "b": 8.031, "c": 7.65}, "sites": [["Mn", "4c", 0, 0.0546, 0.25], ["Mn", "4c", 0, 0.6266, 0.25], ["Mn", "16h", 0.1421, 0.165, 0.5603], ["Fe", "8e", 0.3678, 0, 0], ["Fe", "8g", 0.1291, 0.3184, 0.25], ["Si", "8g", 0.2483, 0.0714, 0.25], ["C", "8f", 0, 0.3186, 0.0529]], "relaxed_in": "r²SCAN", "starting_structure": "a calculated one from the Materials Project"}, "values": {"sites": {"Mn1": {"Vzz_1e21_V_per_m2": 5.25, "asymmetry": 0.11, "Vzz_axis": "along c", "isotope": "55Mn", "quadrupole_coupling_size_MHz": 41.9, "highest_NQR_line_MHz": 12.5}, "Mn2": {"Vzz_1e21_V_per_m2": 2.47, "asymmetry": 0.26, "Vzz_axis": "along b", "isotope": "55Mn", "quadrupole_coupling_size_MHz": 19.7, "highest_NQR_line_MHz": 5.84}, "Mn3": {"Vzz_1e21_V_per_m2": -4.51, "asymmetry": 0.13, "Vzz_axis": "towards a neighbouring C", "isotope": "55Mn", "quadrupole_coupling_size_MHz": 36.0, "highest_NQR_line_MHz": 10.8}, "Fe1": {"Vzz_1e21_V_per_m2": -3.3, "asymmetry": 0.35}, "Fe2": {"Vzz_1e21_V_per_m2": 1.94, "asymmetry": 0.75}, "Si": {"Vzz_1e21_V_per_m2": -2.64, "asymmetry": 0.76}, "C": {"Vzz_1e21_V_per_m2": -0.77, "asymmetry": 0.82}}}, "ground_state": {"method": "r²SCAN", "program": "dft", "energy_above_hull_meV_per_atom": 38, "magnetic_order": "antiferromagnetic"}, "notes_on_the_results": {"notes": ["By Löwdin's projections, Mn1's d orbitals hold 5.66 electrons, and dxy + dx²−y² − (dxz + dyz)/2 − dz² is +0.12, with z along the axis of Vzz; Mn2's d orbitals hold 5.72 electrons, and dxy + dx²−y² − (dxz + dyz)/2 − dz² is +0.03, with z along the axis of Vzz; Mn3's d orbitals hold 5.67 electrons, and dxy + dx²−y² − (dxz + dyz)/2 − dz² is −0.06, with z along the axis of Vzz. These counts move charge from anions to cations, so they compare only between sites with like neighbours, and to about 0.03 electron. A positive imbalance makes Vzz more positive, but uneven p orbitals, which aren't counted, often outweigh it.", "At Fe1, Fe2, Si and C, a coarser mesh of k-points may change the gradient by up to a quarter, or by 0.04 × 10²¹ V/m² where it is small.", "Where the asymmetry is near 1, Vzz's sign and axis say little.", "The remaining notes are on the crystal's structure and ground state.", "The crystal's relaxation began in space group Cmc2_1 with 28 atoms in the primitive cell, and ended within 0.03 Å of the higher symmetry of space group Cmcm."]}, "run_times": {"this_property": ["r²SCAN single point with electric field gradients, 2 runs (56 atoms, spin-polarised): 11 min (96 k-points) and 16 min (160 k-points) on 16 vCPUs (Intel Xeon).", "r²SCAN single point (56 atoms, 150 k-points, spin-polarised): 12 min on 16 vCPUs (Intel Xeon).", "Together these used 10 vCPU-hours."]}}